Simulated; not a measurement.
{"material": "amorphous Sr₀.₆Hf₀.₄O₁.₄ on GaN", "family": "amorphous insulators on GaN and silicon carbide", "design": {"channel": "GaN", "host": "Sr", "guest": "Hf", "share": 0.4, "nitrogen": 0}, "what": "one periodic stack of amorphous Sr₀.₆Hf₀.₄O₁.₄ and GaN(0001), with two interfaces", "formula": "Ga120Hf18Sr27H18N120O72", "method": "Quenched from the melt with the learned potential PET-MAD, and partly relaxed in r²SCAN with the channel's inner planes held. The barriers use this stack's line-up, HSE06 edges for the channel, and dielectric-dependent PBE0 edges for the vibrating glass. The channel is two mirrored halves, whose backs are capped with hydrogen and face each other across a gap.", "check_against_measurements": {"summary": "Barriers for holes were compared with 18 photoemission values from three groups, mostly of simple oxides on GaN. A change of insulator within one group's values was 0.63 eV off, against 1.03 eV for predicting no change, but among the metal oxides alone it was hardly better than predicting no change. Barriers for electrons failed the same check (1.6 eV off, no better than no change), and oxynitrides, the interface's own dipole and the other properties are unchecked.", "properties": {"barrier for holes": {"bar": "missed, with an error in a change of 0.63 eV, where 0.5 was allowed and predicting no change gives 1.03", "least_change_taken_as_resolved": "0.65 eV"}}, "failed": {"barrier for electrons": "an error in a change of 1.63 eV, against a bar of 0.50 and 1.60 for predicting no change"}}, "known_limit": "Against 12 measured cases on GaN and SiC, ten of this method's conduction edges were within about 0.8 eV, as often high as low. MgO's was about 3 eV too low, and that of an oxide of Al and Ti 1.5 eV too high. So a change in the barrier for electrons between insulators was no better than predicting none.", "caveats": ["By our own rule, a cell is partly crystallised if its cations' strongest Bragg peak is over half a perfect crystal's. Glassy ones have 0.15 to 0.4 of it, and some lie between.", "The hybrid's gaps of these glasses can miss those of real films by about 2 eV either way. Silica's is 9.9 eV against a measured 8.9 (Afanas'ev and Stesmans, 2000), and MgO's barriers on GaN are 2.3 eV for holes and 0.1 for electrons, against a measured 1.2 and 2.8 (Supardan and colleagues, 2019)."], "quench_ps": 13.8, "partly_crystallised": false, "strongest_bragg_peak_of_the_cations": 0.256, "barriers_ev": {"electrons": 2.567, "holes": -0.152}, "r2scan_gap_at_one_k_point_ev": 1.041, "largest_force_left_ev_angstrom": 0.267, "structure_from_learned_potential": {"lattice_angstrom": [[9.567, 5.524, 0.0], [-9.567, 5.524, 0.0], [0.0, 0.0, 49.738]], "sites_fractional": [["Ga", 0.0047, 0.4987, 0.5674], ["Ga", 0.1659, 0.8356, 0.5566], ["Ga", 0.9984, 0.0033, 0.5633], ["Ga", 0.1645, 0.3242, 0.5625], ["Ga", 0.3369, 0.679, 0.5615], ["Ga", 0.334, 0.1644, 0.5649], ["Ga", 0.4921, 0.5006, 0.5668], ["Ga", 0.6672, 0.8301, 0.5647], ["Ga", 0.5059, 0.0049, 0.5665], ["Ga", 0.6645, 0.3352, 0.5669], ["Ga", 0.8363, 0.6681, 0.5656], ["Ga", 0.8278, 0.1635, 0.5532], ["N", 0.1619, 0.6658, 0.5506], ["N", 0.3376, 0.9995, 0.5511], ["N", 0.1685, 0.163, 0.5502], ["N", 0.3259, 0.5014, 0.5513], ["N", 0.5071, 0.841, 0.5509], ["N", 0.4977, 0.3357, 0.5526], ["N", 0.6649, 0.6615, 0.5523], ["N", 0.8304, 0.9969, 0.5495], ["N", 0.6644, 0.1712, 0.5502], ["N", 0.8376, 0.4997, 0.5535], ["N", 0.9993, 0.837, 0.5504], ["N", 0.9994, 0.3312, 0.551], ["Ga", 0.1656, 0.6646, 0.511], ["Ga", 0.3359, 0.002, 0.5114], ["Ga", 0.1675, 0.166, 0.5114], ["Ga", 0.3337, 0.5002, 0.512], ["Ga", 0.5021, 0.8355, 0.5119], ["Ga", 0.5, 0.3346, 0.513], ["Ga", 0.6658, 0.6649, 0.5127], ["Ga", 0.8327, 0.9965, 0.5102], ["Ga", 0.6628, 0.1676, 0.5108], ["Ga", 0.8337, 0.4995, 0.5134], ["Ga", 0.9979, 0.8331, 0.5109], ["Ga", 0.0029, 0.3364, 0.5109], ["N", 0.0, 0.5, 0.499], ["N", 0.1667, 0.8333, 0.499], ["N", 0.0, 0.0, 0.499], ["N", 0.1667, 0.3333, 0.499], ["N", 0.3333, 0.6667, 0.499], ["N", 0.3333, 0.1667, 0.499], ["N", 0.5, 0.5, 0.499], ["N", 0.6667, 0.8333, 0.499], ["N", 0.5, 0.0, 0.499], ["N", 0.6667, 0.3333, 0.499], ["N", 0.8333, 0.6667, 0.499], ["N", 0.8333, 0.1667, 0.499], ["Ga", 0.0, 0.5, 0.4597], ["Ga", 0.1667, 0.8333, 0.4597], ["Ga", 0.0, 0.0, 0.4597], ["Ga", 0.1667, 0.3333, 0.4597], ["Ga", 0.3333, 0.6667, 0.4597], ["Ga", 0.3333, 0.1667, 0.4597], ["Ga", 0.5, 0.5, 0.4597], ["Ga", 0.6667, 0.8333, 0.4597], ["Ga", 0.5, 0.0, 0.4597], ["Ga", 0.6667, 0.3333, 0.4597], ["Ga", 0.8333, 0.6667, 0.4597], ["Ga", 0.8333, 0.1667, 0.4597], ["N", 0.1667, 0.6667, 0.4468], ["N", 0.3333, 1.0, 0.4468], ["N", 0.1667, 0.1667, 0.4468], ["N", 0.3333, 0.5, 0.4468], ["N", 0.5, 0.8333, 0.4468], ["N", 0.5, 0.3333, 0.4468], ["N", 0.6667, 0.6667, 0.4468], ["N", 0.8333, 1.0, 0.4468], ["N", 0.6667, 0.1667, 0.4468], ["N", 0.8333, 0.5, 0.4468], ["N", 0.0, 0.8333, 0.4468], ["N", 1.0, 0.3333, 0.4468], ["Ga", 0.1667, 0.6667, 0.4075], ["Ga", 0.3333, 1.0, 0.4075], ["Ga", 0.1667, 0.1667, 0.4075], ["Ga", 0.3333, 0.5, 0.4075], ["Ga", 0.5, 0.8333, 0.4075], ["Ga", 0.5, 0.3333, 0.4075], ["Ga", 0.6667, 0.6667, 0.4075], ["Ga", 0.8333, 1.0, 0.4075], ["Ga", 0.6667, 0.1667, 0.4075], ["Ga", 0.8333, 0.5, 0.4075], ["Ga", 0.0, 0.8333, 0.4075], ["Ga", 1.0, 0.3333, 0.4075], ["N", 0.0, 0.5, 0.3946], ["N", 0.1667, 0.8333, 0.3946], ["N", 0.0, 0.0, 0.3946], ["N", 0.1667, 0.3333, 0.3946], ["N", 0.3333, 0.6667, 0.3946], ["N", 0.3333, 0.1667, 0.3946], ["N", 0.5, 0.5, 0.3946], ["N", 0.6667, 0.8333, 0.3946], ["N", 0.5, 0.0, 0.3946], ["N", 0.6667, 0.3333, 0.3946], ["N", 0.8333, 0.6667, 0.3946], ["N", 0.8333, 0.1667, 0.3946], ["Ga", 0.0, 0.5, 0.3552], ["Ga", 0.1667, 0.8333, 0.3552], ["Ga", 0.0, 0.0, 0.3552], ["Ga", 0.1667, 0.3333, 0.3552], ["Ga", 0.3333, 0.6667, 0.3552], ["Ga", 0.3333, 0.1667, 0.3552], ["Ga", 0.5, 0.5, 0.3552], ["Ga", 0.6667, 0.8333, 0.3552], ["Ga", 0.5, 0.0, 0.3552], ["Ga", 0.6667, 0.3333, 0.3552], ["Ga", 0.8333, 0.6667, 0.3552], ["Ga", 0.8333, 0.1667, 0.3552], ["N", 0.1667, 0.6667, 0.3424], ["N", 0.3333, 1.0, 0.3424], ["N", 0.1667, 0.1667, 0.3424], ["N", 0.3333, 0.5, 0.3424], ["N", 0.5, 0.8333, 0.3424], ["N", 0.5, 0.3333, 0.3424], ["N", 0.6667, 0.6667, 0.3424], ["N", 0.8333, 1.0, 0.3424], ["N", 0.6667, 0.1667, 0.3424], ["N", 0.8333, 0.5, 0.3424], ["N", 0.0, 0.8333, 0.3424], ["N", 1.0, 0.3333, 0.3424], ["H", 0.3333, 1.0, 0.3219], ["H", 0.1667, 0.1667, 0.3219], ["H", 0.3333, 0.5, 0.3219], ["H", 0.5, 0.8333, 0.3219], ["H", 0.6667, 0.6667, 0.3219], ["H", 0.6667, 0.1667, 0.3219], ["H", 0.8333, 0.5, 0.3219], ["H", 0.0, 0.8333, 0.3219], ["H", 1.0, 0.3333, 0.3219], ["Ga", 0.9976, 0.4931, 0.9983], ["Ga", 0.1669, 0.8344, 0.0082], ["Ga", 0.9996, 0.0155, 0.9975], ["Ga", 0.175, 0.3379, 0.9999], ["Ga", 0.3333, 0.6716, 0.0008], ["Ga", 0.3268, 0.1611, 0.9984], ["Ga", 0.501, 0.5007, 0.0058], ["Ga", 0.6593, 0.8263, 0.9982], ["Ga", 0.5089, 0.0016, 0.9995], ["Ga", 0.6716, 0.3368, 0.9964], ["Ga", 0.8451, 0.673, 0.9959], ["Ga", 0.8358, 0.1648, 0.009], ["N", 0.1602, 0.6625, 0.0137], ["N", 0.3393, 0.001, 0.0127], ["N", 0.1685, 0.1697, 0.0134], ["N", 0.3378, 0.5074, 0.0143], ["N", 0.5003, 0.8337, 0.0139], ["N", 0.4987, 0.3296, 0.011], ["N", 0.6738, 0.6658, 0.0118], ["N", 0.8259, 0.9916, 0.0136], ["N", 0.6703, 0.1725, 0.0135], ["N", 0.8362, 0.503, 0.0113], ["N", 0.0029, 0.8454, 0.0119], ["N", 0.0056, 0.3327, 0.0139], ["Ga", 0.1657, 0.664, 0.0531], ["Ga", 0.3363, 0.0023, 0.0527], ["Ga", 0.1666, 0.1666, 0.052], ["Ga", 0.333, 0.5009, 0.0532], ["Ga", 0.5006, 0.8335, 0.0523], ["Ga", 0.5001, 0.3313, 0.0518], ["Ga", 0.6695, 0.6682, 0.0519], ["Ga", 0.8324, 0.9963, 0.0529], ["Ga", 0.6651, 0.1678, 0.0529], ["Ga", 0.8336, 0.5006, 0.0508], ["Ga", 0.9975, 0.8347, 0.0522], ["Ga", 0.003, 0.3357, 0.0532], ["N", 0.0, 0.5, 0.0651], ["N", 0.1667, 0.8333, 0.0651], ["N", 0.0, 0.0, 0.0651], ["N", 0.1667, 0.3333, 0.0651], ["N", 0.3333, 0.6667, 0.0651], ["N", 0.3333, 0.1667, 0.0651], ["N", 0.5, 0.5, 0.0651], ["N", 0.6667, 0.8333, 0.0651], ["N", 0.5, 0.0, 0.0651], ["N", 0.6667, 0.3333, 0.0651], ["N", 0.8333, 0.6667, 0.0651], ["N", 0.8333, 0.1667, 0.0651], ["Ga", 0.0, 0.5, 0.1044], ["Ga", 0.1667, 0.8333, 0.1044], ["Ga", 0.0, 0.0, 0.1044], ["Ga", 0.1667, 0.3333, 0.1044], ["Ga", 0.3333, 0.6667, 0.1044], ["Ga", 0.3333, 0.1667, 0.1044], ["Ga", 0.5, 0.5, 0.1044], ["Ga", 0.6667, 0.8333, 0.1044], ["Ga", 0.5, 0.0, 0.1044], ["Ga", 0.6667, 0.3333, 0.1044], ["Ga", 0.8333, 0.6667, 0.1044], ["Ga", 0.8333, 0.1667, 0.1044], ["N", 0.1667, 0.6667, 0.1173], ["N", 0.3333, 1.0, 0.1173], ["N", 0.1667, 0.1667, 0.1173], ["N", 0.3333, 0.5, 0.1173], ["N", 0.5, 0.8333, 0.1173], ["N", 0.5, 0.3333, 0.1173], ["N", 0.6667, 0.6667, 0.1173], ["N", 0.8333, 1.0, 0.1173], ["N", 0.6667, 0.1667, 0.1173], ["N", 0.8333, 0.5, 0.1173], ["N", 0.0, 0.8333, 0.1173], ["N", 1.0, 0.3333, 0.1173], ["Ga", 0.1667, 0.6667, 0.1567], ["Ga", 0.3333, 1.0, 0.1567], ["Ga", 0.1667, 0.1667, 0.1567], ["Ga", 0.3333, 0.5, 0.1567], ["Ga", 0.5, 0.8333, 0.1567], ["Ga", 0.5, 0.3333, 0.1567], ["Ga", 0.6667, 0.6667, 0.1567], ["Ga", 0.8333, 1.0, 0.1567], ["Ga", 0.6667, 0.1667, 0.1567], ["Ga", 0.8333, 0.5, 0.1567], ["Ga", 0.0, 0.8333, 0.1567], ["Ga", 1.0, 0.3333, 0.1567], ["N", 0.0, 0.5, 0.1695], ["N", 0.1667, 0.8333, 0.1695], ["N", 0.0, 0.0, 0.1695], ["N", 0.1667, 0.3333, 0.1695], ["N", 0.3333, 0.6667, 0.1695], ["N", 0.3333, 0.1667, 0.1695], ["N", 0.5, 0.5, 0.1695], ["N", 0.6667, 0.8333, 0.1695], ["N", 0.5, 0.0, 0.1695], ["N", 0.6667, 0.3333, 0.1695], ["N", 0.8333, 0.6667, 0.1695], ["N", 0.8333, 0.1667, 0.1695], ["Ga", 0.0, 0.5, 0.2089], ["Ga", 0.1667, 0.8333, 0.2089], ["Ga", 0.0, 0.0, 0.2089], ["Ga", 0.1667, 0.3333, 0.2089], ["Ga", 0.3333, 0.6667, 0.2089], ["Ga", 0.3333, 0.1667, 0.2089], ["Ga", 0.5, 0.5, 0.2089], ["Ga", 0.6667, 0.8333, 0.2089], ["Ga", 0.5, 0.0, 0.2089], ["Ga", 0.6667, 0.3333, 0.2089], ["Ga", 0.8333, 0.6667, 0.2089], ["Ga", 0.8333, 0.1667, 0.2089], ["N", 0.1667, 0.6667, 0.2217], ["N", 0.3333, 1.0, 0.2217], ["N", 0.1667, 0.1667, 0.2217], ["N", 0.3333, 0.5, 0.2217], ["N", 0.5, 0.8333, 0.2217], ["N", 0.5, 0.3333, 0.2217], ["N", 0.6667, 0.6667, 0.2217], ["N", 0.8333, 1.0, 0.2217], ["N", 0.6667, 0.1667, 0.2217], ["N", 0.8333, 0.5, 0.2217], ["N", 0.0, 0.8333, 0.2217], ["N", 1.0, 0.3333, 0.2217], ["H", 0.3333, 1.0, 0.2422], ["H", 0.1667, 0.1667, 0.2422], ["H", 0.3333, 0.5, 0.2422], ["H", 0.5, 0.8333, 0.2422], ["H", 0.6667, 0.6667, 0.2422], ["H", 0.6667, 0.1667, 0.2422], ["H", 0.8333, 0.5, 0.2422], ["H", 0.0, 0.8333, 0.2422], ["H", 1.0, 0.3333, 0.2422], ["O", 0.1475, 0.7378, 0.753], ["O", 0.662, 0.9437, 0.9172], ["O", 0.6118, 0.32, 0.6549], ["Sr", 0.4377, 0.9326, 0.7016], ["Hf", 0.0248, 0.2124, 0.7919], ["Sr", 0.1423, 0.8516, 0.9382], ["O", 0.7034, 0.0955, 0.7012], ["O", 0.6651, 0.3184, 0.7426], ["Sr", 0.7457, 0.3448, 0.6974], ["O", 0.156, 0.3025, 0.6003], ["O", 0.3098, 0.1818, 0.8386], ["O", 0.7011, 0.21, 0.9057], ["Hf", 0.5553, 0.7018, 0.769], ["Hf", 0.6922, 0.0586, 0.8792], ["O", 0.8457, 0.0154, 0.8729], ["O", 0.3247, 0.1939, 0.6495], ["O", 0.6546, 0.3256, 0.6031], ["Sr", 0.4064, 0.7494, 0.827], ["Sr", 0.0938, 0.1232, 0.8759], ["O", 0.2341, 0.3758, 0.9653], ["O", 0.5234, 0.4508, 0.8503], ["O", 0.0786, 0.9168, 0.8542], ["O", 0.0369, 0.6163, 0.8608], ["O", 0.414, 0.5376, 0.7473], ["Hf", 0.4874, 0.1663, 0.6301], ["O", 0.766, 0.9492, 0.6514], ["O", 0.5463, 0.0103, 0.964], ["Hf", 0.1806, 0.5114, 0.9389], ["Hf", 0.8426, 0.8368, 0.6251], ["Hf", 0.3123, 0.8793, 0.7724], ["O", 0.1976, 0.8991, 0.6979], ["O", 0.9821, 0.0239, 0.5992], ["O", 0.3129, 0.5552, 0.6485], ["Sr", 0.8306, 0.8627, 0.9292], ["O", 0.9814, 0.0805, 0.9645], ["O", 0.3736, 0.6385, 0.9181], ["Sr", 0.4871, 0.1611, 0.9314], ["Sr", 0.1772, 0.8385, 0.6514], ["Hf", 0.1543, 0.1365, 0.6262], ["O", 0.6746, 0.8388, 0.743], ["O", 0.6276, 0.7946, 0.9627], ["O", 0.4139, 0.4572, 0.8011], ["Sr", 0.1682, 0.5079, 0.7549], ["Sr", 0.1007, 0.4605, 0.6785], ["Hf", 0.1815, 0.2032, 0.9387], ["O", 0.0348, 0.0042, 0.8007], ["O", 0.9393, 0.0324, 0.7042], ["O", 0.3351, 0.7042, 0.5981], ["O", 0.3435, 0.2843, 0.9131], ["Sr", 0.4656, 0.3073, 0.7658], ["O", 0.3165, 0.1322, 0.6011], ["O", 0.001, 0.4462, 0.9632], ["O", 0.691, 0.8369, 0.6008], ["Sr", 0.4646, 0.5148, 0.8939], ["Sr", 0.9047, 0.2203, 0.6172], ["O", 0.4576, 0.993, 0.747], ["O", 0.8332, 0.0629, 0.7855], ["Sr", 0.5644, 0.2423, 0.8422], ["O", 0.3126, 0.5278, 0.8561], ["O", 0.7551, 0.2048, 0.85], ["O", 0.2396, 0.3702, 0.7007], ["O", 0.5355, 0.0381, 0.6021], ["Sr", 0.7765, 0.7709, 0.6953], ["Sr", 0.5244, 0.8548, 0.6301], ["O", 0.4411, 0.5063, 0.602], ["Hf", 0.8523, 0.1024, 0.6781], ["Sr", 0.274, 0.731, 0.8839], ["Sr", 0.9804, 0.3952, 0.8407], ["Hf", 0.0645, 0.7021, 0.7133], ["O", 0.6527, 0.3934, 0.8047], ["O", 0.1045, 0.6168, 0.92], ["O", 0.5124, 0.9185, 0.8629], ["O", 0.1207, 0.2326, 0.7592], ["Sr", 0.817, 0.1819, 0.943], ["Sr", 0.7012, 0.1102, 0.751], ["Sr", 0.8189, 0.9239, 0.827], ["O", 0.0055, 0.385, 0.7911], ["O", 0.3671, 0.904, 0.9209], ["O", 0.2828, 0.1178, 0.9629], ["Hf", 0.1965, 0.0044, 0.8175], ["O", 0.7539, 0.6743, 0.6488], ["O", 0.0113, 0.6278, 0.6731], ["O", 0.3951, 0.7487, 0.7787], ["O", 0.0411, 0.9429, 0.6428], ["O", 0.9887, 0.4918, 0.7222], ["O", 0.2575, 0.8572, 0.8138], ["O", 0.1088, 0.263, 0.8311], ["O", 0.0568, 0.1975, 0.6521], ["Hf", 0.389, 0.5539, 0.7087], ["O", 0.0823, 0.0183, 0.9189], ["O", 0.9091, 0.7208, 0.7265], ["O", 0.68, 0.3297, 0.9604], ["O", 0.6785, 0.6108, 0.7746], ["O", 0.0426, 0.4785, 0.6032], ["Hf", 0.4871, 0.8357, 0.9391], ["O", 0.4344, 0.9947, 0.6519], ["Sr", 0.5077, 0.4721, 0.6492], ["Hf", 0.6334, 0.5574, 0.8147], ["Hf", 0.2639, 0.5127, 0.6121], ["Sr", 0.9315, 0.9446, 0.7528], ["O", 0.3017, 0.6733, 0.7046], ["Hf", 0.9424, 0.7219, 0.8638], ["Sr", 0.8359, 0.5087, 0.6338], ["O", 0.8111, 0.6865, 0.8342], ["O", 0.3102, 0.6863, 0.9652], ["O", 0.6033, 0.7374, 0.8103], ["O", 0.8973, 0.7061, 0.9608], ["O", 0.8797, 0.7048, 0.601], ["O", 0.3072, 0.0646, 0.7826], ["Hf", 0.3233, 0.379, 0.8346], ["Sr", 0.8553, 0.5096, 0.9296], ["O", 0.8745, 0.2831, 0.6611], ["Sr", 0.1816, 0.1308, 0.693], ["Sr", 0.8393, 0.5145, 0.7643], ["O", 0.0946, 0.3161, 0.9203], ["O", 0.8486, 0.688, 0.8991], ["O", 0.554, 0.5799, 0.6911]]}, "structure_after_r2scan": {"lattice_angstrom": [[9.567, 5.524, 0.0], [-9.567, 5.524, 0.0], [0.0, 0.0, 49.738]], "sites_fractional": [["Ga", 0.0031, 0.4974, 0.5671], ["Ga", 0.165, 0.8343, 0.5577], ["Ga", 0.998, 0.0021, 0.564], ["Ga", 0.1634, 0.3222, 0.5637], ["Ga", 0.3368, 0.6785, 0.5616], ["Ga", 0.3331, 0.1636, 0.5659], ["Ga", 0.4905, 0.4998, 0.568], ["Ga", 0.6659, 0.8287, 0.5651], ["Ga", 0.5046, 0.0027, 0.5675], ["Ga", 0.6633, 0.3334, 0.5676], ["Ga", 0.8346, 0.6662, 0.5655], ["Ga", 0.8274, 0.1625, 0.5539], ["N", 0.1613, 0.6652, 0.5505], ["N", 0.3367, 0.9987, 0.5516], ["N", 0.1679, 0.162, 0.5505], ["N", 0.3253, 0.5, 0.5516], ["N", 0.5068, 0.8405, 0.5509], ["N", 0.4968, 0.335, 0.5531], ["N", 0.6632, 0.6599, 0.5523], ["N", 0.8301, 0.9959, 0.5498], ["N", 0.6634, 0.1694, 0.5506], ["N", 0.836, 0.4979, 0.5533], ["N", 0.9987, 0.8362, 0.5506], ["N", 0.9993, 0.33, 0.551], ["Ga", 0.1655, 0.6649, 0.5112], ["Ga", 0.3358, 0.0019, 0.512], ["Ga", 0.1676, 0.1661, 0.5119], ["Ga", 0.3334, 0.4997, 0.5125], ["Ga", 0.5022, 0.8357, 0.5122], ["Ga", 0.4997, 0.3347, 0.5136], ["Ga", 0.6653, 0.6644, 0.5131], ["Ga", 0.8326, 0.9965, 0.5107], ["Ga", 0.6626, 0.1674, 0.5114], ["Ga", 0.8334, 0.4992, 0.5136], ["Ga", 0.9981, 0.8333, 0.5114], ["Ga", 0.003, 0.3361, 0.5113], ["N", 0.0, 0.5, 0.499], ["N", 0.1667, 0.8333, 0.499], ["N", 0.0, 0.0, 0.499], ["N", 0.1667, 0.3333, 0.499], ["N", 0.3333, 0.6667, 0.499], ["N", 0.3333, 0.1667, 0.499], ["N", 0.5, 0.5, 0.499], ["N", 0.6667, 0.8333, 0.499], ["N", 0.5, 0.0, 0.499], ["N", 0.6667, 0.3333, 0.499], ["N", 0.8333, 0.6667, 0.499], ["N", 0.8333, 0.1667, 0.499], ["Ga", 0.0, 0.5, 0.4597], ["Ga", 0.1667, 0.8333, 0.4597], ["Ga", 0.0, 0.0, 0.4597], ["Ga", 0.1667, 0.3333, 0.4597], ["Ga", 0.3333, 0.6667, 0.4597], ["Ga", 0.3333, 0.1667, 0.4597], ["Ga", 0.5, 0.5, 0.4597], ["Ga", 0.6667, 0.8333, 0.4597], ["Ga", 0.5, 0.0, 0.4597], ["Ga", 0.6667, 0.3333, 0.4597], ["Ga", 0.8333, 0.6667, 0.4597], ["Ga", 0.8333, 0.1667, 0.4597], ["N", 0.1667, 0.6667, 0.4468], ["N", 0.3333, 1.0, 0.4468], ["N", 0.1667, 0.1667, 0.4468], ["N", 0.3333, 0.5, 0.4468], ["N", 0.5, 0.8333, 0.4468], ["N", 0.5, 0.3333, 0.4468], ["N", 0.6667, 0.6667, 0.4468], ["N", 0.8333, 1.0, 0.4468], ["N", 0.6667, 0.1667, 0.4468], ["N", 0.8333, 0.5, 0.4468], ["N", 0.0, 0.8333, 0.4468], ["N", 1.0, 0.3333, 0.4468], ["Ga", 0.1667, 0.6667, 0.4075], ["Ga", 0.3333, 1.0, 0.4075], ["Ga", 0.1667, 0.1667, 0.4075], ["Ga", 0.3333, 0.5, 0.4075], ["Ga", 0.5, 0.8333, 0.4075], ["Ga", 0.5, 0.3333, 0.4075], ["Ga", 0.6667, 0.6667, 0.4075], ["Ga", 0.8333, 1.0, 0.4075], ["Ga", 0.6667, 0.1667, 0.4075], ["Ga", 0.8333, 0.5, 0.4075], ["Ga", 0.0, 0.8333, 0.4075], ["Ga", 1.0, 0.3333, 0.4075], ["N", 0.0, 0.5, 0.3946], ["N", 0.1667, 0.8333, 0.3946], ["N", 0.0, 0.0, 0.3946], ["N", 0.1667, 0.3333, 0.3946], ["N", 0.3333, 0.6667, 0.3946], ["N", 0.3333, 0.1667, 0.3946], ["N", 0.5, 0.5, 0.3946], ["N", 0.6667, 0.8333, 0.3946], ["N", 0.5, 0.0, 0.3946], ["N", 0.6667, 0.3333, 0.3946], ["N", 0.8333, 0.6667, 0.3946], ["N", 0.8333, 0.1667, 0.3946], ["Ga", 0.0, 0.5, 0.3552], ["Ga", 0.1667, 0.8333, 0.3552], ["Ga", 0.0, 0.0, 0.3552], ["Ga", 0.1667, 0.3333, 0.3552], ["Ga", 0.3333, 0.6667, 0.3552], ["Ga", 0.3333, 0.1667, 0.3552], ["Ga", 0.5, 0.5, 0.3552], ["Ga", 0.6667, 0.8333, 0.3552], ["Ga", 0.5, 0.0, 0.3552], ["Ga", 0.6667, 0.3333, 0.3552], ["Ga", 0.8333, 0.6667, 0.3552], ["Ga", 0.8333, 0.1667, 0.3552], ["N", 0.1667, 0.6667, 0.3424], ["N", 0.3333, 1.0, 0.3424], ["N", 0.1667, 0.1667, 0.3424], ["N", 0.3333, 0.5, 0.3424], ["N", 0.5, 0.8333, 0.3424], ["N", 0.5, 0.3333, 0.3424], ["N", 0.6667, 0.6667, 0.3424], ["N", 0.8333, 1.0, 0.3424], ["N", 0.6667, 0.1667, 0.3424], ["N", 0.8333, 0.5, 0.3424], ["N", 0.0, 0.8333, 0.3424], ["N", 1.0, 0.3333, 0.3424], ["H", 0.3333, 1.0, 0.3219], ["H", 0.1667, 0.1667, 0.3219], ["H", 0.3333, 0.5, 0.3219], ["H", 0.5, 0.8333, 0.3219], ["H", 0.6667, 0.6667, 0.3219], ["H", 0.6667, 0.1667, 0.3219], ["H", 0.8333, 0.5, 0.3219], ["H", 0.0, 0.8333, 0.3219], ["H", 1.0, 0.3333, 0.3219], ["Ga", 0.9958, 0.493, 0.9989], ["Ga", 0.1683, 0.8347, 0.0081], ["Ga", 0.9972, 0.0163, 0.9984], ["Ga", 0.1733, 0.3388, 0.9993], ["Ga", 0.3315, 0.6714, 0.0002], ["Ga", 0.3248, 0.1611, 0.998], ["Ga", 0.4992, 0.4998, 0.0048], ["Ga", 0.6545, 0.8229, 0.9978], ["Ga", 0.5099, 0.0024, 0.999], ["Ga", 0.6714, 0.3326, 0.9954], ["Ga", 0.8414, 0.6725, 0.9962], ["Ga", 0.8483, 0.1613, 0.0031], ["N", 0.1593, 0.6624, 0.014], ["N", 0.3399, 0.0027, 0.0126], ["N", 0.1686, 0.1713, 0.0135], ["N", 0.3372, 0.5078, 0.0139], ["N", 0.4976, 0.8333, 0.0137], ["N", 0.4987, 0.3289, 0.0106], ["N", 0.671, 0.6645, 0.0119], ["N", 0.8216, 0.9849, 0.0141], ["N", 0.6789, 0.1709, 0.0117], ["N", 0.833, 0.5018, 0.0113], ["N", 0.0036, 0.8454, 0.0117], ["N", 0.0065, 0.3338, 0.0138], ["Ga", 0.1655, 0.6637, 0.053], ["Ga", 0.3368, 0.0028, 0.0524], ["Ga", 0.1668, 0.1674, 0.0519], ["Ga", 0.3328, 0.5009, 0.0527], ["Ga", 0.5004, 0.8335, 0.052], ["Ga", 0.5003, 0.3314, 0.0513], ["Ga", 0.6689, 0.6681, 0.0516], ["Ga", 0.8312, 0.9972, 0.0527], ["Ga", 0.6684, 0.168, 0.0513], ["Ga", 0.8329, 0.5002, 0.0506], ["Ga", 0.9975, 0.835, 0.0519], ["Ga", 0.0014, 0.3339, 0.0526], ["N", 0.0, 0.5, 0.0651], ["N", 0.1667, 0.8333, 0.0651], ["N", 0.0, 0.0, 0.0651], ["N", 0.1667, 0.3333, 0.0651], ["N", 0.3333, 0.6667, 0.0651], ["N", 0.3333, 0.1667, 0.0651], ["N", 0.5, 0.5, 0.0651], ["N", 0.6667, 0.8333, 0.0651], ["N", 0.5, 0.0, 0.0651], ["N", 0.6667, 0.3333, 0.0651], ["N", 0.8333, 0.6667, 0.0651], ["N", 0.8333, 0.1667, 0.0651], ["Ga", 0.0, 0.5, 0.1044], ["Ga", 0.1667, 0.8333, 0.1044], ["Ga", 0.0, 0.0, 0.1044], ["Ga", 0.1667, 0.3333, 0.1044], ["Ga", 0.3333, 0.6667, 0.1044], ["Ga", 0.3333, 0.1667, 0.1044], ["Ga", 0.5, 0.5, 0.1044], ["Ga", 0.6667, 0.8333, 0.1044], ["Ga", 0.5, 0.0, 0.1044], ["Ga", 0.6667, 0.3333, 0.1044], ["Ga", 0.8333, 0.6667, 0.1044], ["Ga", 0.8333, 0.1667, 0.1044], ["N", 0.1667, 0.6667, 0.1173], ["N", 0.3333, 1.0, 0.1173], ["N", 0.1667, 0.1667, 0.1173], ["N", 0.3333, 0.5, 0.1173], ["N", 0.5, 0.8333, 0.1173], ["N", 0.5, 0.3333, 0.1173], ["N", 0.6667, 0.6667, 0.1173], ["N", 0.8333, 1.0, 0.1173], ["N", 0.6667, 0.1667, 0.1173], ["N", 0.8333, 0.5, 0.1173], ["N", 0.0, 0.8333, 0.1173], ["N", 1.0, 0.3333, 0.1173], ["Ga", 0.1667, 0.6667, 0.1567], ["Ga", 0.3333, 1.0, 0.1567], ["Ga", 0.1667, 0.1667, 0.1567], ["Ga", 0.3333, 0.5, 0.1567], ["Ga", 0.5, 0.8333, 0.1567], ["Ga", 0.5, 0.3333, 0.1567], ["Ga", 0.6667, 0.6667, 0.1567], ["Ga", 0.8333, 1.0, 0.1567], ["Ga", 0.6667, 0.1667, 0.1567], ["Ga", 0.8333, 0.5, 0.1567], ["Ga", 0.0, 0.8333, 0.1567], ["Ga", 1.0, 0.3333, 0.1567], ["N", 0.0, 0.5, 0.1695], ["N", 0.1667, 0.8333, 0.1695], ["N", 0.0, 0.0, 0.1695], ["N", 0.1667, 0.3333, 0.1695], ["N", 0.3333, 0.6667, 0.1695], ["N", 0.3333, 0.1667, 0.1695], ["N", 0.5, 0.5, 0.1695], ["N", 0.6667, 0.8333, 0.1695], ["N", 0.5, 0.0, 0.1695], ["N", 0.6667, 0.3333, 0.1695], ["N", 0.8333, 0.6667, 0.1695], ["N", 0.8333, 0.1667, 0.1695], ["Ga", 0.0, 0.5, 0.2089], ["Ga", 0.1667, 0.8333, 0.2089], ["Ga", 0.0, 0.0, 0.2089], ["Ga", 0.1667, 0.3333, 0.2089], ["Ga", 0.3333, 0.6667, 0.2089], ["Ga", 0.3333, 0.1667, 0.2089], ["Ga", 0.5, 0.5, 0.2089], ["Ga", 0.6667, 0.8333, 0.2089], ["Ga", 0.5, 0.0, 0.2089], ["Ga", 0.6667, 0.3333, 0.2089], ["Ga", 0.8333, 0.6667, 0.2089], ["Ga", 0.8333, 0.1667, 0.2089], ["N", 0.1667, 0.6667, 0.2217], ["N", 0.3333, 1.0, 0.2217], ["N", 0.1667, 0.1667, 0.2217], ["N", 0.3333, 0.5, 0.2217], ["N", 0.5, 0.8333, 0.2217], ["N", 0.5, 0.3333, 0.2217], ["N", 0.6667, 0.6667, 0.2217], ["N", 0.8333, 1.0, 0.2217], ["N", 0.6667, 0.1667, 0.2217], ["N", 0.8333, 0.5, 0.2217], ["N", 0.0, 0.8333, 0.2217], ["N", 1.0, 0.3333, 0.2217], ["H", 0.3333, 1.0, 0.2422], ["H", 0.1667, 0.1667, 0.2422], ["H", 0.3333, 0.5, 0.2422], ["H", 0.5, 0.8333, 0.2422], ["H", 0.6667, 0.6667, 0.2422], ["H", 0.6667, 0.1667, 0.2422], ["H", 0.8333, 0.5, 0.2422], ["H", 0.0, 0.8333, 0.2422], ["H", 1.0, 0.3333, 0.2422], ["O", 0.1508, 0.7292, 0.7553], ["O", 0.652, 0.941, 0.9185], ["O", 0.6052, 0.3214, 0.6562], ["Sr", 0.4352, 0.9358, 0.7042], ["Hf", 0.064, 0.1838, 0.7911], ["Sr", 0.1326, 0.8536, 0.9397], ["O", 0.7017, 0.0818, 0.7016], ["O", 0.6515, 0.2912, 0.7423], ["Sr", 0.7424, 0.3282, 0.6983], ["O", 0.1532, 0.3, 0.6011], ["O", 0.3187, 0.1443, 0.8448], ["O", 0.6672, 0.183, 0.8982], ["Hf", 0.557, 0.6815, 0.7694], ["Hf", 0.6775, 0.0183, 0.878], ["O", 0.8317, 0.9686, 0.8762], ["O", 0.3177, 0.1812, 0.6512], ["O", 0.6554, 0.3213, 0.6037], ["Sr", 0.3938, 0.6946, 0.8284], ["Sr", 0.087, 0.0764, 0.8771], ["O", 0.2346, 0.3838, 0.9647], ["O", 0.5282, 0.4345, 0.8526], ["O", 0.0961, 0.8667, 0.8617], ["O", 0.9854, 0.5523, 0.862], ["O", 0.4129, 0.5322, 0.7451], ["Hf", 0.4836, 0.1645, 0.6316], ["O", 0.7698, 0.949, 0.6501], ["O", 0.5311, 0.0064, 0.9631], ["Hf", 0.1682, 0.5157, 0.9383], ["Hf", 0.838, 0.8295, 0.625], ["Hf", 0.3185, 0.8553, 0.7761], ["O", 0.1907, 0.8929, 0.7015], ["O", 0.979, 0.0213, 0.5997], ["O", 0.3001, 0.5664, 0.6478], ["Sr", 0.8045, 0.8425, 0.9257], ["O", 0.9655, 0.1112, 0.9699], ["O", 0.3582, 0.637, 0.9175], ["Sr", 0.4725, 0.1559, 0.9291], ["Sr", 0.1773, 0.8392, 0.655], ["Hf", 0.1497, 0.1302, 0.6281], ["O", 0.6877, 0.8267, 0.7461], ["O", 0.6076, 0.7818, 0.9628], ["O", 0.4032, 0.4122, 0.8037], ["Sr", 0.1763, 0.5085, 0.7574], ["Sr", 0.0962, 0.4494, 0.6786], ["Hf", 0.1649, 0.2075, 0.9389], ["O", 0.0467, 0.9689, 0.8051], ["O", 0.9399, 0.0252, 0.7044], ["O", 0.3338, 0.7055, 0.5976], ["O", 0.3154, 0.2713, 0.9118], ["Sr", 0.4518, 0.2706, 0.7681], ["O", 0.3152, 0.1331, 0.6019], ["O", 0.9932, 0.4509, 0.9636], ["O", 0.6853, 0.8301, 0.6009], ["Sr", 0.4525, 0.5098, 0.8941], ["Sr", 0.8968, 0.2107, 0.618], ["O", 0.4667, 0.9647, 0.7508], ["O", 0.8696, 0.0531, 0.7837], ["Sr", 0.5904, 0.2363, 0.8478], ["O", 0.2947, 0.4799, 0.8571], ["O", 0.753, 0.1437, 0.8458], ["O", 0.2809, 0.3898, 0.6938], ["O", 0.5329, 0.0336, 0.603], ["Sr", 0.7922, 0.7671, 0.695], ["Sr", 0.5199, 0.8464, 0.6324], ["O", 0.4367, 0.5048, 0.603], ["Hf", 0.8512, 0.0929, 0.6783], ["Sr", 0.2501, 0.7413, 0.8818], ["Sr", 0.9863, 0.3522, 0.8407], ["Hf", 0.0681, 0.6866, 0.7152], ["O", 0.6694, 0.3806, 0.8081], ["O", 0.0924, 0.6234, 0.9203], ["O", 0.5002, 0.8663, 0.8642], ["O", 0.1546, 0.1801, 0.7575], ["Sr", 0.8035, 0.1831, 0.9382], ["Sr", 0.7129, 0.0829, 0.7516], ["Sr", 0.8133, 0.9157, 0.8264], ["O", 0.0499, 0.3567, 0.7927], ["O", 0.3536, 0.9026, 0.9201], ["O", 0.2701, 0.1198, 0.9629], ["Hf", 0.2053, 0.967, 0.8228], ["O", 0.7512, 0.667, 0.6488], ["O", 0.0106, 0.6204, 0.6749], ["O", 0.3886, 0.7157, 0.7804], ["O", 0.0361, 0.9334, 0.6426], ["O", 0.9883, 0.4749, 0.724], ["O", 0.253, 0.8126, 0.8179], ["O", 0.1097, 0.2124, 0.833], ["O", 0.055, 0.1948, 0.6536], ["Hf", 0.3929, 0.5751, 0.7077], ["O", 0.0535, 0.0117, 0.9238], ["O", 0.9037, 0.6945, 0.7281], ["O", 0.6699, 0.322, 0.9592], ["O", 0.6558, 0.5692, 0.7748], ["O", 0.041, 0.4762, 0.6026], ["Hf", 0.4705, 0.8307, 0.9384], ["O", 0.4357, 0.9954, 0.6536], ["Sr", 0.4914, 0.4705, 0.6527], ["Hf", 0.6303, 0.5332, 0.8159], ["Hf", 0.2562, 0.5138, 0.6119], ["Sr", 0.9454, 0.9127, 0.7544], ["O", 0.2785, 0.6684, 0.7068], ["Hf", 0.9194, 0.6824, 0.8644], ["Sr", 0.8304, 0.5047, 0.6351], ["O", 0.8113, 0.6784, 0.8329], ["O", 0.2975, 0.69, 0.9653], ["O", 0.602, 0.7138, 0.8103], ["O", 0.8853, 0.7064, 0.9609], ["O", 0.8782, 0.7003, 0.6007], ["O", 0.3262, 0.0387, 0.7898], ["Hf", 0.3233, 0.3364, 0.8382], ["Sr", 0.8454, 0.5134, 0.9307], ["O", 0.8677, 0.2734, 0.6616], ["Sr", 0.1875, 0.1396, 0.6989], ["Sr", 0.8222, 0.4913, 0.7639], ["O", 0.0717, 0.3156, 0.922], ["O", 0.8147, 0.6591, 0.8982], ["O", 0.5548, 0.6537, 0.6856]]}, "definitions": "The barrier for holes is the channel's valence edge less the insulator's, and that for electrons is the insulator's conduction edge less the channel's. By our own rule, the glass's valence edge passes over one filled level for every 20 anions, which in oxides usually puts it 0.2 to 0.7 eV under the highest, and with nitrogen can put it further. Its conduction edge passes over up to as many empty levels that are spread over fewer than ten atoms.", "run_times": ["r²SCAN and HSE06 on the channel's crystal (4 atoms): 11 s on 16 vCPUs (Intel Xeon).", "melt, quench and vibrations of the glass with PET-MAD, 6 runs (101 atoms): 1,459 to 1,551 s each on 4 vCPUs (AMD EPYC).", "r²SCAN relaxation of the glass in the DFT code, 6 runs (101 atoms): 190 to 636 s each on 16 vCPUs (AMD EPYC, Intel Xeon).", "levels of the glass in the DFT code, once with HSE06 and twice with dielectric-dependent PBE0, 6 runs (101 atoms): 449 to 887 s each on 16 vCPUs (AMD EPYC, Intel Xeon).", "melt and quench of the insulator on the channel with PET-MAD, 10 runs (285 atoms): 770 to 1,426 s each on 16 vCPUs (AMD EPYC, Intel Xeon).", "r²SCAN relaxation of the stack in the DFT code, 10 runs (375 atoms): 594 to 1,557 s each on 16 vCPUs (AMD EPYC, Intel Xeon)."]}